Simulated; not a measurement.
{"formula": "Ni2Pt6Al", "space_group": "C2/m", "property": "magnetocrystalline anisotropy and orbital moments", "method": {"name": "r²SCAN with spin–orbit coupling, in the projected form, by second variation, summed by tetrahedra", "program": "dft", "known_error": "On 20 ferromagnetic metals in our tests, given their measured structures and orders, it had the measured easy direction for 16 and the anisotropy constant within a factor of two for 10, but another order can reverse its sign. r²SCAN has no unique form for spins that can tilt. On 60 random magnets with small cells, in the DFT code but with smearing, older PAW data and coarser k-meshes, the spin–orbit part in its multicollinear form, which we trust less, differed from the projected form's by a median of 21%, and had the other sign for 6. In the projected form, second variation came within 10% of self-consistent runs for 56 of the 58 of those that had both."}, "notes": ["The anisotropy field is 2K/M, the magnetic hardness is √(K/μ₀M²), and the bound on the energy product is for a coercivity as large as that field.", "With so heavy an element, second variation can be a third off a self-consistent result.", "The anisotropy is for 0 K, and includes the dipolar energy. We haven't tested the orbital moments against measurements.", "An element's sites are numbered as they come in the structure.", "The remaining notes are on the crystal's structure and ground state.", "r²SCAN can give a metal moments that are too large, or that the real one lacks, and can choose the wrong order."], "structure": {"cell": {"a": 8.441, "b": 3.891, "c": 8.059, "beta": 105.44}, "sites": [["Ni", "4i", 0.3252, 0, 0.7702], ["Pt", "4i", 0.0052, 0, 0.3158], ["Pt", "4i", 0.3361, 0, 0.4461], ["Pt", "4i", 0.3389, 0, 0.0999], ["Al", "2a", 0, 0, 0]], "relaxed_in": "r²SCAN", "starting_structure": "a calculated one from the Alexandria database"}, "values": {"anisotropy_constant_MJ_per_m3": 0.8, "anisotropy_energy_meV_per_magnetic_atom": 0.32, "easy_axis": "[0.27 0 1]", "hard_axis": "b", "direction_is_clear_of_the_k_point_error": true, "anisotropy_field_T": 8.3, "magnetic_hardness_parameter": 4.14, "bound_on_the_energy_product_kJ_per_m3": 12, "spin_magnetisation_T": 0.24, "orbital_moments_μB": {"spins along [0.27 0 1]": {"Ni": 0.021, "Pt1": 0.058, "Pt2": 0.009, "Pt3": 0.017}, "spins along [1 0 −0.02]": {"Ni": 0.021, "Pt1": 0.035, "Pt2": 0.034, "Pt3": 0.027}}}, "ground_state": {"method": "r²SCAN", "program": "dft", "energy_above_hull_meV_per_atom": 30, "magnetic_order": "ferromagnetic"}, "notes_on_the_results": {"notes": ["Spin–orbit coupling is added to the collinear state by second variation. In r²SCAN the spin moments within atomic spheres are Ni 1.01, Pt1 0.17, Pt2 0.13, Pt3 0.11 μB.", "The easiest direction is [0.27 0 1]. Spins along [1 0 −0.02] cost 0.317 meV per magnetic atom more, and along b, the hardest, 0.518. The barrier between the first two is K = 0.80 MJ/m³, to within about 0.05 from the k-points and how they are summed.", "In meV per magnetic atom, the energy along [1 0 −0.02] less that along [0.27 0 1] is made of +0.321 from spin–orbit coupling in second variation with smearing, −0.004 from removing the smearing and −0.001 from the dipolar fields between the atoms (without a sample's shape). Half the change in each element's spin–orbit energy is Ni −0.077, Pt +0.442, Al +0.001. That splits what two elements cause together equally between them, and would add up to the first part if second order were exact.", "Orbital moments are means over a site's atoms, projected on orthogonalised (Löwdin) atomic orbitals, in second variation, and positive where parallel to the atom's spin.", "The dipolar part is summed over the spin density of the run without spin–orbit coupling. It leaves out each atom's field on itself, taking an atom to be all the points that lie nearest to it. With touching spheres as the atoms, it would be +0.000 meV per magnetic atom, in place of −0.001.", "In its projected form, r²SCAN sees the spin density only along the direction that is being tested, so a tilt of the spins away from that direction has no exchange field.", "The finest k-mesh has 2,400 points. The directions' energies are summed on it by tetrahedra, which have no smearing but converge more slowly with the k-mesh. The density, the spin and orbital moments and the elements' shares have a Gaussian smearing of 0.1 eV. The PAW data and the cutoff, of 627 eV, are the defaults of the DFT code.", "The remaining notes are on the crystal's structure and ground state.", "Another structure of this formula, one from Alexandria in space group P4_2/mnm, lies 19 meV per atom below the crystal."]}, "run_times": {"this_property": ["r²SCAN single point (9 atoms, 300 k-points, spin-polarised): 35 s on 8 vCPUs (Intel Xeon).", "NumPy and SciPy, dipolar sum over the spin density: 4 s on 8 vCPUs (Intel Xeon).", "r²SCAN single point with force-theorem magnetic anisotropy, continued from the converged state, 2 runs (9 atoms, 300 k-points, spin-polarised): 84 s and 5.1 min (2,400-point k-mesh for the non-self-consistent bands) on 8 vCPUs (Intel Xeon).", "Together these used 57 vCPU-minutes."]}}